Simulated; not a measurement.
{"formula": "PbCl2", "space_group": "Pnma", "property": "electronic permittivity and Born charges", "method": {"name": "HSE06 perturbation theory, with the ions held, on the structure from r²SCAN+rVV10", "program": "our DFT code", "known_error": "In our tests of HSE06 on 19 crystals without moments, the electronic permittivity was typically 2% from the measured one, and at worst 35% too low."}, "notes": ["The indices and the reflectance, at normal incidence, hold well below the gap and above the vibrations, and the polarisability is by Clausius and Mossotti's relation. A single permittivity is a mean over directions, and the single index and the reflectance follow from the mean electronic permittivity. The principal indices are listed lowest first, and the birefringence is their spread.", "Tensors have x along a and y in the plane of a and b, and a Born tensor is that of the atom at its site's listed position, with a row for each direction of the field. An element's sites are numbered in the structure's order.", "The structure's stability wasn't tested in HSE06.", "The values leave out spin–orbit coupling.", "The remaining notes are on the crystal's structure and ground state.", "Without spin–orbit coupling, the gap in r²SCAN+rVV10 of a halide of Tl or Pb is typically about 10% too narrow.", "With spin–orbit coupling a gap in r²SCAN+rVV10 is usually too narrow, so it needn't be nearer the real one than the gap without."], "caution": "Some of these results are doubtful; see the notes after them.", "values": {"electronic_permittivity": 4.55, "refractive_index": 2.13, "principal_refractive_indices": [2.107, 2.129, 2.161], "birefringence": 0.054, "reflectance_below_the_gap": 0.131, "electronic_polarisability_Å3_per_formula_unit": 10.0, "electronic_permittivity_tensor": [[4.53, 0, 0], [0, 4.67, 0], [0, 0, 4.44]], "born_charges_e": [{"site": "Pb", "mean": 3.57, "tensor": [[3.54, 0, -0.02], [0, 3.74, 0], [-0.06, 0, 3.42]]}, {"site": "Cl1", "mean": -1.75, "tensor": [[-1.86, 0, -0.26], [0, -1.83, 0], [-0.11, 0, -1.57]]}, {"site": "Cl2", "mean": -1.82, "tensor": [[-1.68, 0, -0.34], [0, -1.91, 0], [-0.15, 0, -1.86]]}]}, "measured": ["Measured: electronic permittivity 4.5 (square of refractive index).", "Measured: refractive index 2.217 (cotunnite, at 589 nm, natural mineral).", "Measured: refractive index 2.199 (298 K)."], "structure": {"cell": {"a": 7.564, "b": 4.52, "c": 9.05}, "sites": [["Pb", "4c", 0.2382, 0.25, 0.0966], ["Cl", "4c", 0.0207, 0.25, 0.8382], ["Cl", "4c", 0.1422, 0.25, 0.4247]], "relaxed_in": "r²SCAN+rVV10", "starting_structure": "a measured one from the Crystallography Open Database"}, "ground_state": {"method": "r²SCAN+rVV10", "program": "our DFT code", "energy_above_hull_meV_per_atom": 0, "magnetic_order": "none"}, "repeats": [{"of": "the electrons' response", "report": ["VASP calculated the response to a field from finite fields in HSE06, on the structure from r²SCAN+rVV10.", "Electronic permittivity ε∞, with the ions held: 4.51 along a, 4.66 along b and 4.43 along c, with a mean of 4.53. Well below the gap and above the vibrations, the mean gives a refractive index of 2.129, and the birefringence is 0.054.", "Born charges in e, as means over directions: Pb +3.55, Cl1 −1.74 (principal values −1.94, −1.82 and −1.47), Cl2 −1.81 (principal values −2.02, −1.90 and −1.50).", "VASP's response to a field is on a fixed k-mesh, and unlike our DFT code's has no test of its own error. We set its finite fields up to 2.5 times as strong as those from which VASP warns of tunnelling."]}], "notes_on_the_results": {"notes": ["Those differ slightly, which adds to the error of any difference between the runs, and can by itself fail a check.", "The field's k-mesh was a little too coarse. So HSE06's response is corrected by two thirds of the change that r²SCAN shows from that mesh to a converged one, since HSE06's electronic permittivity changed by about that share in our tests. Uncorrected, the mean electronic permittivity is 4.42."]}, "run_times": {"this_property": ["Our DFT code, HSE06 single point (12 atoms, 8 k-points): 6 s on 16 vCPUs (Intel Xeon).", "Our DFT code, HSE06 DFPT permittivity and Born charges with their ground state (12 atoms, 8 k-points): 4.1 min on 16 vCPUs (Intel Xeon).", "Our DFT code, r²SCAN DFPT permittivity and Born charges with their ground state (12 atoms, 8 k-points): 67 s on 4 vCPUs (Intel Xeon).", "Our DFT code, r²SCAN DFPT permittivity and Born charges with their ground state (12 atoms, 45 k-points, further k-points of its own for the field's response): 12 s on 16 vCPUs (AMD EPYC).", "Together these used 75 vCPU-minutes."]}}